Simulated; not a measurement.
{"formula": "EuMn2P2", "space_group": "P-3m1", "property": "Mössbauer parameters", "of": {"nucleus": "151Eu"}, "method": {"name": "r²SCAN", "program": "dft", "known_error": "In our tests its isomer shifts missed 26 measured ones by 1.3 mm/s on average, of a range of 14."}, "notes": ["The parameters are for atoms at rest. Velocities are for the γ ray of 21.54 keV. The coupling is eQVzz, for the ground level's tabulated quadrupole moment Q of +903 mb (Stone, IAEA, INDC(NDS)-0833, 2021).", "The isomer shift is against EuF₃, from the density at the nucleus by a straight line that is fitted to the measured shifts of 26 sites. It spreads the shifts of Eu(II) about half as widely again as they are measured. For Eu(III) it has held only in oxides and a fluoride. Beside Cl and Br, r²SCAN left that ion partly divalent, and its shift 4 mm/s too low. We haven't compared this nucleus's calculated couplings with measured ones.", "Spin–orbit coupling is left out, which can move the gradients at and beside Eu. In our tests it moved some heavy elements' by next to nothing, and Bi's in Bi₂Se₃ by over half.", "The gradients are those of the magnetic state, whose order, uneven filling of the orbitals or slight distortion can give a site a gradient or an asymmetry that the structure's symmetry forbids.", "In a metal, Eu that is really trivalent or of intermediate valence can come out too nearly divalent, with a shift that is several mm/s too low.", "The remaining notes are on the crystal's structure and ground state.", "r²SCAN can make the volume of a compound of divalent Eu 5% too small.", "r²SCAN can give a metal moments that are too large, or that the real one lacks, and can choose the wrong order.", "r²SCAN's large moments on Mn made several metals' volumes over 5% too large in our tests."], "caution": "The crystal's structure or ground state is in some doubt; see the notes after the results.", "values": {"sites": {"Eu": {"isomer_shift_mm_per_s": -8.5, "quadrupole_coupling_mm_per_s": -2.39, "Vzz_1e21_V_per_m2": -1.9, "asymmetry": 0, "Vzz_axis": "along c"}}}, "structure": {"cell": {"a": 4.091, "c": 6.865}, "sites": [["Eu", "1a", 0, 0, 0], ["Mn", "2d", "1/3", "2/3", 0.3815], ["P", "2d", "1/3", "2/3", 0.7313]], "relaxed_in": "r²SCAN", "starting_structure": "a measured one from the Crystallography Open Database"}, "ground_state": {"method": "r²SCAN", "program": "dft", "energy_above_hull_meV_per_atom": 0, "magnetic_order": "antiferromagnetic", "kind_of_order_is_decided_in_this_method": false}, "notes_on_the_results": {"notes": ["No hyperfine field is given, since in our tests at Eu and Gd its contact part was 3 to 8 times the whole measured field.", "The remaining notes are on the crystal's structure and ground state.", "An atom of Mn has a shortest bond of 2.40 Å, against 2.53 in the starting structure.", "The magnetic order is undecided, since the lowest states are too close to rank with confidence.", "r²SCAN puts europium's filled 4f states too high, which often closes a gap. In that functional the crystal's electrons nearly fill whole bands, so the real one may well be a semiconductor."]}, "run_times": {"this_property": ["r²SCAN single point with electric field gradients, 2 runs (10 atoms, spin-polarised): 46 s (1,215 k-points) and 86 s (2,178 k-points) on 16 vCPUs (AMD EPYC)."]}}